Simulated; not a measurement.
{"formula": "CdSnAs2", "space_group": "I-42d", "property": "relaxed structure and ground state", "method": {"name": "r²SCAN0", "program": "dft", "in_general": "The crystal is relaxed with density functional theory in a plane-wave PAW code, using r²SCAN0, a hybrid of r²SCAN with a quarter of exact exchange, with spin. DFT starts from a learned potential's guess (PET-MAD or PET-OMat) where that lies near the starting structure, and from the starting structure too where the guess goes far. A few collinear magnetic orders are tried wherever a moment survives, and the relaxation keeps the starting symmetry unless such an order lowers it. All this is at 0 K, for perfectly ordered crystals, without zero-point energy, spin–orbit coupling, a Hubbard U or long-range dispersion forces. Here r²SCAN relaxes each crystal first and searches its magnetic orders. r²SCAN0 then relaxes it again on a coarser k-mesh, and its energy is corrected to the usual mesh by the change that r²SCAN shows between the two. In HSE06, where we tested it, that leaves an error of about 2 meV per atom in an insulator, and up to 20 in a metal. Where both functionals give a crystal no moments and a gap of over 0.15 eV, and r²SCAN shows that the coarser mesh displaces its structure, that is corrected in the same way."}, "caution": "Some of these results are doubtful; see the notes after them.", "structure": {"cell": {"a": 6.107, "c": 11.934}, "sites": [["Cd", "4a", 0, 0, 0], ["Sn", "4b", 0, 0, 0.5], ["As", "8d", 0.2567, 0.25, 0.125]], "relaxed_in": "r²SCAN0", "starting_structure": "a calculated one from the Materials Project", "before_relaxation": {"space_group": "I-42d", "cell": {"a": 6.146, "c": 12.042}, "sites": [["Cd", "4a", 0, 0, 0], ["Sn", "4b", 0, 0, 0.5], ["As", "8d", 0.2546, 0.25, 0.125]]}}, "values": {"volume_Å3_per_atom": 27.82, "density_g_per_cm3": 5.68, "formation_energy_eV_per_atom": -0.236, "band_gap_eV": 1.09, "least_direct_gap_eV": 1.09, "magnetic_order": "none"}, "notes_on_the_results": {"notes": ["Relaxed CdSnAs₂: space group I-42d, 8 atoms in the primitive cell, 27.82 Å³ per atom, 5.68 g/cm³", "Neighbours: Cd has 4 As at 2.65 Å [CdAs₄ tetrahedron]. Sn has 4 As at 2.60 Å [SnAs₄ tetrahedron]. As has 2 Sn at 2.60 Å and 2 Cd at 2.65 Å.", "Formation energy: −0.236 eV per atom, from hcp Cd (space group P6_3/mmc), grey Sn (space group Fd-3m) and grey As (space group R-3m).", "Magnetism: no moments.", "r²SCAN had relaxed the crystal to 28.37 Å³ per atom.", "Band gap (r²SCAN0): 1.09 eV, direct, at Γ. On this structure r²SCAN has no gap. r²SCAN0 is meant for wide gaps. In our tests, those that it put under 5 eV were 0.8 eV too wide on average."], "on_the_method": {"caveats": ["On this structure r²SCAN has no gap. r²SCAN0 is meant for wide gaps. In our tests, those that it put under 5 eV were 0.8 eV too wide on average."]}}, "run_times": {"this_calculation": ["r²SCAN single point, 6 runs (8 atoms): from 5 s (75 k-points) to 35 s (36 k-points, spin-polarised) on 4 vCPUs, summing to 97 s.", "r²SCAN relaxation (8 atoms, 200 k-points, 4 steps): 38 s on 4 vCPUs (AMD EPYC).", "r²SCAN0 relaxation (8 atoms, 75 k-points, 5 steps): 4.2 min on 16 vCPUs (Intel Xeon).", "r²SCAN single point with band energies, 2 runs (8 atoms, 200 k-points): 11 s (bands at 112 k-points) and 43 s (bands at 301 k-points) on 16 vCPUs.", "r²SCAN single point with band energies (8 atoms, 200 k-points, bands at 3 k-points): 12 s on 4 vCPUs (AMD EPYC).", "r²SCAN0 single point (8 atoms, 75 k-points): 27 s on 16 vCPUs (AMD EPYC).", "Together these used 99 vCPU-minutes."]}}